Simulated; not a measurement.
{"formula": "Ba2CaB6O12", "space_group": "R-3c", "property": "band gap under pressure", "method": {"name": "r²SCAN, from cells of slightly less and more volume with the shape and atoms relaxed, at 0 K", "program": "dft", "known_error": "In our tests of r²SCAN on nine mostly stiff crystals without moments, the gap's dE/d ln V was on average 1.0 eV from the measured one and its dE/dP 7 meV per GPa, though a soft crystal's error per GPa can be many times that."}, "notes": ["The remaining notes are on the crystal's structure and ground state.", "The gap in r²SCAN is typically 20 to 30% too narrow, by our tests."], "values": {"gap_slope_with_pressure_meV_per_GPa": 93.7, "gap_slope_with_log_volume_eV": -4.54, "least_direct_gap_slope_with_log_volume_eV": -4.73, "hydrostatic_bulk_modulus_GPa": 48.4}, "structure": {"cell": {"a": 7.153, "c": 35.59}, "sites": [["Ba", "12c", 0, 0, 0.1462], ["Ca", "6a", 0, 0, 0.25], ["B", "36f", 0.0457, 0.2184, 0.4582], ["O", "36f", 0.0024, 0.2507, 0.7937], ["O", "36f", 0.0437, 0.2107, 0.5428]], "relaxed_in": "r²SCAN", "starting_structure": "a calculated one from the Materials Cloud three-dimensional crystals database, as copied in the data set Massive Atomic Diversity"}, "ground_state": {"method": "r²SCAN", "program": "dft", "energy_above_hull_meV_per_atom": 0, "band_gap_eV": 5.64, "magnetic_order": "none"}, "notes_on_the_results": {"notes": ["With 2% less and more volume (steps of 0.02 in ln V), and the shape and atoms relaxed, the pressure changes by +1.01 and −0.92 GPa, which is a bulk modulus of 48.4 GPa. Each 1% of volume changes a by 0.14% and c by 0.71%.", "The r²SCAN gap changes by +93 meV when squeezed and by −88 meV when stretched, so dE/d ln V is −4.54 eV and dE/dP is 93.7 meV per GPa.", "The least direct gap changes by +97 meV when squeezed and by −92 meV when stretched, so its dE/d ln V is −4.73 eV and its dE/dP is 97.6 meV per GPa."]}, "run_times": {"this_property": ["r²SCAN relaxation in a fixed cell, 5 runs (42 atoms, 108 k-points): from 18 s (2 steps) to 33 s (6 steps) on 16 vCPUs (AMD EPYC), summing to 2.0 min.", "r²SCAN single point with band energies, 3 runs (42 atoms, 25 k-points, bands at 10 k-points): 8 to 11 s each on 16 vCPUs (AMD EPYC), summing to 30 s.", "Together these used 40 vCPU-minutes."]}}